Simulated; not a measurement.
{"formula": "LaAu9Ga3", "space_group": "C2/m", "property": "optical response and colour of a metal", "method": {"name": "r²SCAN", "program": "dft", "known_error": "In our tests on 21 metals, its reflectance near 633 nm missed the measured one by 4 percentage points in the median, but by 19 to 28 in copper, TiN and AuAl₂, and in an earlier test by 38 in VN."}, "notes": ["The spectrum is that of independent particles, without local fields or spin–orbit coupling. The free electrons' damping isn't calculated, but taken as 0.1 eV. The transitions between bands are smeared by 0.1 eV, and their lifetimes, which would smooth peaks and dips, are left out.", "A reflectance is a flat surface's at normal incidence, and the colour is that of its mirror reflection in daylight. They and ε are means over polarisations. The film is free-standing and has that mean ε, and the sunlight is AM1.5G. The sphere is far smaller than the wavelength, and a value for a range is a mean over photon energy.", "r²SCAN puts the filled d bands of Au too high, so any transitions from them begin too low, in a true metal by some tenths of an eV. r²SCAN misplaces the f levels of La, so the transitions from or to them are unreliable.", "The lowest plasmon is taken as the first energy at which ε₁ rises through zero with an ε₂ under 2, or under 5 if that zero is sharp. The strongest peak of energy loss can lie far higher. Over 8 eV ε₁ often grazes zero, so the plasmon can be many eV wide, and another zero could have counted. Its energy hasn't been tested against measurement."], "structure": {"cell": {"a": 5.395, "b": 13.559, "c": 6.864, "beta": 106.53}, "sites": [["La", "2a", 0, 0, 0], ["Au", "2c", 0, 0, 0.5], ["Au", "8j", 0.069, 0.3922, 0.2147], ["Au", "8j", 0.1207, 0.1794, 0.3333], ["Ga", "2d", 0, 0.5, 0.5], ["Ga", "4e", 0.25, 0.25, 0]], "relaxed_in": "r²SCAN", "starting_structure": "a calculated one from the Alexandria database"}, "values": {"unscreened_plasma_energy_of_free_electrons_eV": 4.7, "least_unscreened_plasma_energy_over_polarisations_eV": 4.32, "polarisation_of_plasmon_and_onset": "in the direction in which the crystal conducts best", "lowest_plasmon_eV": 11.28, "interband_onset_eV": null, "reflectance_percent": {"450 nm": 56, "550 nm": 64, "633 nm": 70, "650 nm": 71}, "permittivity_at_633_nm": {"ε1": -13, "ε2": 16}, "interband_ε2": {"0.5 eV": 124, "0.75 eV": 75, "1 eV": 50, "1.25 eV": 35, "1.5 eV": 27, "2 eV": 15, "3 eV": 9.5, "5 eV": 5.7}, "plasmonic_quality_−ε1/ε2_at_633_nm": 0.85, "colour_CIELAB": {"L*": 84, "a*": 2, "b*": 7, "C*": 7}, "sunlight_absorbed_by_an_opaque_piece_percent": 30, "daylight_through_a_10_nm_film_percent": 29, "width_of_hyperbolic_range_eV": 0.0, "absorption_of_a_small_sphere_in_water_um2_per_um3": {"400 to 700 nm": 20, "700 to 1350 nm": 3.4}, "mean_interband_ε2_from_800_to_2500_nm": 57}, "ground_state": {"method": "r²SCAN", "program": "dft", "energy_above_hull_meV_per_atom": 35, "magnetic_order": "none"}, "notes_on_the_results": {"notes": ["The free electrons' plasma energy is 4.70 eV (5.3 at 25° from c, 4.5 at 42° from a and 4.3 along b). The plasmon is given for light polarised in the direction in which the crystal conducts best. With the transitions between bands, the lowest plasmon lies at 11.28 eV, where that polarisation's ε₁ rises through zero and ε₂, with the free electrons' part, is 1.9.", "For light polarised in the direction in which the crystal conducts best, the ε₂ of the transitions between bands is already over 1 at 0.3 eV, the lowest energy that is looked at, so no onset is given. A clear window, in which it stays under 1 just above the plasmon, is looked for only where the plasmon lies under 5 eV.", "At 633 nm, depending on the polarisation, the reflectance runs from 67 to 76%, a contrast of 9 points.", "The absorption of a small sphere of it in water has no strong, clear peak between 0.5 and 5 eV, but rises to 82 μm² per μm³ by 5 eV. The sphere's plasmon needs ε₁ near −3.5 and a small ε₂."]}, "run_times": {"this_property": ["r²SCAN single point with independent-particle optics (13 atoms, 240 k-points, 196 bands, k·p interpolation between the k-points): 2.8 min on 16 vCPUs (Intel Xeon)."]}}